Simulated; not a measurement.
{"step": "ScCp2Cl* + AlH3* → ScCp2* + AlH3Cl*", "abbreviations": {"Cp": "cyclopentadienyl, C5H5"}, "face": "Al₃Sc(111)", "about": "Part of a network of reactions for the thermal atomic layer deposition of Al3Sc on itself. The slab was cut from the crystal at rev-vdW-DF2's lattice (a = 4.094 Å), and is 7.3 Å thick, with its lowest 50% of atoms held and Al and Sc outermost. In rev-vdW-DF2 it had the lowest surface energy of 9 endings of 5 low-index faces that aren't polar, each in its smallest cell, at chemical potentials midway between those of the film's equilibria with its two neighbouring solids. In rev-vdW-DF2's tests of this slab with Cl, CO and an adatom, a finer k-mesh than the energies' moved an energy of adsorption by up to 0.03 eV (2.3%), a wider cell (where the site was the same) by 0.04 eV (2.8%), and more held layers by 0.11 eV (7.6%), where the percentages are of those energies' mean size.", "method": "Plane-wave PAW DFT in our DFT code. rev-vdW-DF2 made the structures and vibrations, from starts that learned potentials proposed, and r²SCAN+rVV10, optB88-vdW and RPBE are single points on those structures. optB88-vdW is close kin to rev-vdW-DF2, so their agreement shows little, and RPBE has no dispersion, so it binds large fragments too weakly. A star marks what is adsorbed. Each fragment is alone in its cell on a clean face, where a film that grows is crowded and rough. Energies are electronic, with no zero-point energy unless they say so. The slab is Al84Sc28, with its lowest 56 atoms held, in a cell of 2.03 nm² by 27.5 Å, with a dipole correction. Its k-mesh is 2×2 shifted for structures and 2×2 shifted for energies, which are extrapolated from a Gaussian smearing of 0.2 eV. Each energy had a search for lower electronic states. rev-vdW-DF2's also tested for a magnet, and the other methods have spin only where it found one. Wavenumbers are with the slab held still, so by the reduced mass the stretch of a bond to one of its atoms is too low, by up to about half where that atom is much the lighter. Reactants and products are each at their lowest found, and apart, from runs that aren't among those timed here. For a metal complex that any cycle doses, a whole silane, H2, O2, O3 and N2O, that is only among the forms in which it lands from the gas. Atoms count as bonded within 1.22 times the sum of their covalent radii plus 0.1 Å, and hollows of different stacking aren't told apart.", "search": "The learned potential PET-MAD began 18 scans and 40 guesses with the bonds half made, and refined the lowest, which it also tried at 24 other places. Another learned potential climbed from 32 copies of the lowest tops. DFT tried 4 of the lowest paths, and a lower one may exist. Moves between sites and conformers are taken to be faster than the step. One calculator jumped between all these structures, which is the likely cause of any warning on its trajectory's energy.", "known_errors": ["Against 15 barriers of small molecules on Ru, Rh, Ir and NiAl, derived from measurements (three are those of functionals that match molecular beams, one of them RPBE), the mean absolute error was 0.41 eV (46% of the mean size) in rev-vdW-DF2, 0.50 (55%) in r²SCAN+rVV10, 0.35 (39%) in optB88-vdW and 0.16 (18%) in RPBE. On average rev-vdW-DF2 put the 7 from the gas 0.56 eV (77%) too low, the 5 splittings on the surface 0.29 eV (31%) too low and the 3 recombinations 0.28 eV (22%) too high. In rev-vdW-DF2, 29 differences between them of over 0.2 eV (0.87 on average) were 58% off, and 86% had the right sign. So rev-vdW-DF2 missed our pass mark (0.2 eV and 25%, with differences under 50% off and 85% right in sign). RPBE met it. Trends between faces are barely tested. No measured case had a halogen, a precursor or a large ligand, or was on Mo or a silicide.", "In all 26 whole reactions that were checked against tabulated enthalpies (of metal halides, carbonyls and RuO₄), all four methods put the way from the gaseous precursor to the film too far uphill, by a mean 1.6 to 1.9 eV a molecule (47% to 57% of the mean size). Their spread doesn't show this error, and how it's shared among the steps is unknown.", "A random 162 steps were searched again on PET-MAD alone, about three times as hard and from another seed. In rev-vdW-DF2 its top was over 0.1 eV lower (about 14% of a typical barrier) in 24, and that much higher in 11. Only 10 of the lower ones were converged saddles that lead to the products, and those were at most 0.5 eV lower.", "As a test of the program alone, VASP made r²SCAN+rVV10 single points on the same structures for 1099 steps of smaller fragments without spin. Its barriers differed from our DFT code's by a mean 0.004 eV (0.6% of their mean size), and by at most 0.03."], "outcome": "On the lowest proposed path DFT couldn't converge this step's saddle, so the barrier is only an estimate, which may be too high or too low. The top is no stationary point: DFT relaxed it with its reacting coordinates held where PET-MAD's path was highest, and with springs on any other bond within the adsorbate that was about to part. Its distances from the slab were held too, as a first relaxation slid away from that point or was otherwise unsound. ", "reaction_energy_eV": {"rev-vdW-DF2": 0.4, "r²SCAN+rVV10": 0.46, "optB88-vdW": 0.45, "RPBE": 0.68, "range": "0.28 eV, 56% of their mean size (0.06 eV without RPBE)", "signs": "agree"}, "in_rev-vdW-DF2": {"apart": {"ScCp2Cl*": "Cl to 1 Sc", "AlH3*": "Al to 2 Al and 1 Sc; H to 1 Sc; H to 1 Al and 1 Sc", "AlH3Cl*": "Al to 1 Sc; H to 1 Sc; H to 1 Al and 1 Sc", "ScCp2*": "Sc to 3 Al and 1 Sc; C to 1 Sc (×5)"}, "at_the_top": {"bonds_to_the_slab_Å": {"Sc1–Al(s)": [3.22], "H13–Sc(s)": [2.25], "Cl22–Sc(s)": [2.6], "Al23–Al(s)": [2.58, 2.76], "Al23–Sc(s)": [3.26], "H24–Al(s)": [1.83], "H26–Al(s)": [1.9]}, "own_bonds_Å": {"Sc1–C2": 2.55, "Sc1–C4": 2.48, "C2–C4": 1.42, "Sc1–C6": 2.5, "C4–C6": 1.42, "Sc1–C8": 2.55, "C6–C8": 1.41, "Sc1–C10": 2.58, "C2–C10": 1.41, "C8–C10": 1.42, "Sc1–C12": 2.54, "Sc1–C14": 2.52, "C12–C14": 1.42, "Sc1–C16": 2.49, "C14–C16": 1.42, "Sc1–C18": 2.49, "C16–C18": 1.42, "Sc1–C20": 2.53, "C12–C20": 1.42, "C18–C20": 1.41, "Sc1–Cl22": 2.73, "Cl22–Al23": 2.79, "Al23–H24": 1.73, "Al23–H25": 1.59, "Al23–H26": 1.9}, "bader_charge_e": -1.38, "bader_charges_e": {"Sc1": 1.62, "C2": -0.12, "C4": -0.15, "C6": -0.12, "C8": -0.17, "C10": -0.19, "C12": -0.2, "C14": -0.14, "C16": -0.12, "C18": -0.14, "C20": -0.14, "Cl22": -0.79, "Al23": 1.33}, "work_function_eV": {"clean": 4.43, "with_it": 4.1}, "d_band_centre_of_the_bonded_atoms_when_clean_eV": 1.96, "largest_move_of_a_slab_atom_Å": 0.34, "wavenumbers_cm-1": "53i 31 34 57 60 70 97 99 120 126 137 147 184 188 204 224 239 247 278 312 332 382 393 452 547 587 592 594 596 674 758 768 780 792 806 820 821 824 826 834 857 884 889 918 933 939 1002 1017 1025 1039 1056 1061 1067 1070 1130 1132 1227 1250 1254 1350 1356 1366 1370 1418 1421 1427 1436 1853 2922 2988 3111 3116 3129 3130 3135 3146 3151 3155"}}, "notes": ["ScCp2Cl* is taken as it lands from the gas, with no full bond from its Sc to the slab. A form with one may be much lower, and may be the one in which it lands on another face.", "Whatever has over nine atoms other than H is in a wider cell than the rest. Each energy is taken against its own cell's clean slab."], "run_times": ["a search for a fragment's poses with the learned potential PET-MAD (134 atoms): 1,449 s on 16 vCPUs (Intel Xeon).", "a search for a step's saddles with the learned potential PET-MAD (138 atoms): 1,953 s on 16 vCPUs (Intel Xeon).", "rev-vdW-DF2 search for a saddle and its ends in our DFT code, with the learned potential PET-MAD choosing the steps, 3 runs (138 atoms): 341 to 4,717 s each on 16 vCPUs (AMD EPYC, Intel Xeon).", "rev-vdW-DF2 relaxation of a slab in our DFT code (112 atoms): 53 s on 16 vCPUs (AMD EPYC).", "rev-vdW-DF2 single point on a slab in our DFT code, with a search for lower electronic states, 3 runs (112 to 138 atoms): 47 to 405 s each on 16 vCPUs (AMD EPYC).", "r²SCAN+rVV10 single point on a slab in our DFT code, with a search for lower electronic states, 2 runs (112 to 138 atoms): 131 to 153 s each on 16 vCPUs (AMD EPYC).", "optB88-vdW single point on a slab in our DFT code, with a search for lower electronic states, 2 runs (112 to 138 atoms): 37 to 85 s each on 16 vCPUs (AMD EPYC, Intel Xeon).", "RPBE single point on a slab in our DFT code, with a search for lower electronic states, 2 runs (112 to 138 atoms): 37 to 42 s each on 16 vCPUs (AMD EPYC).", "searches for saddles and their ends with a learned potential, and not DFT (138 atoms): 27 s on one shared H100.", "rev-vdW-DF2 relaxation of a held top in our DFT code, with the learned potential PET-MAD choosing the steps, 2 runs (138 atoms): 285 to 307 s each on 16 vCPUs (Intel Xeon).", "rev-vdW-DF2 force constants of an adsorbate by finite differences in our DFT code, 5 runs (138 atoms): 690 to 3,875 s each on 16 vCPUs (AMD EPYC, Intel Xeon)."]}